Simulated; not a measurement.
{"formula": "Tl3OsF8", "space_group": "P6_3mc", "property": "altermagnetism and spin splitting", "method": {"name": "r²SCAN", "program": "dft", "known_error": "Its classing of a given order agreed with a second analysis for all 137 antiferromagnets in our tests, so it is as sure as the calculated order and structure."}, "notes": ["In the calculated order, spins are opposed in half of the Os–Os pairs at 6.00 Å and in all at 7.37 Å. The real crystal's pattern can be another.", "The values leave out spin–orbit coupling.", "The remaining notes are on the crystal's structure and ground state.", "With spin–orbit coupling a gap in r²SCAN is usually too narrow, so it needn't be nearer the real one than the gap without.", "The magnetic orders were compared without spin–orbit coupling, which is strong on Os, and can change which is lowest.", "r²SCAN can choose the wrong magnetic order, or give one to a crystal that really has none."], "caution": "The crystal's structure or ground state is in some doubt; see the notes after the results.", "structure": {"cell": {"a": 8.192, "c": 7.37}, "sites": [["Tl", "6c", 0.1567, 0.8433, 0], ["Os", "2b", "1/3", "2/3", 0.4771], ["F", "2a", 0, 0, 0.2693], ["F", "2b", "1/3", "2/3", 0.9783], ["F", "6c", 0.2227, 0.7773, 0.6209], ["F", "6c", 0.4439, 0.5561, 0.3335]], "relaxed_in": "r²SCAN", "starting_structure": "a calculated one from the Alexandria database"}, "values": {"is_altermagnet": false, "largest_spin_moment_within_a_sphere_μB": 1.38, "best_other_order_less_best_altermagnet_meV_per_magnetic_atom": -2.4}, "ground_state": {"method": "r²SCAN", "program": "dft", "energy_above_hull_meV_per_atom": 40, "magnetic_order": "antiferromagnetic"}, "notes_on_the_results": {"notes": ["It isn't an altermagnet, since a translation takes one spin's atoms to the other's, which makes the two spins' bands the same at every k-point. Of the orders that were searched, the best altermagnet lies 2.4 meV per Os higher. That compares the best order of each sort on the structure and k-points of the search's rougher runs, and so leaves out what each gains by relaxing.", "The remaining notes are on the crystal's structure and ground state.", "The ground state's band edges weren't searched for again with spin–orbit coupling, so its gap with that may be too wide.", "Without a U, the gap in r²SCAN of a compound with moments on an open d shell can be several times too narrow."]}}